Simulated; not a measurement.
{"formula": "Ga2S3", "space_group": "Cc", "property": "the optical frequencies, with the atoms that move in each", "method": {"name": "lattice dynamics at Γ, starting from the crystal as relaxed in vdW-DF2", "program": "VASP 6.6.1", "run_in": "vdW-DF2", "as_run": ["VASP calculated the vibrations at Γ from displacements in vdW-DF2, for the relaxed crystal."], "in_general": "The harmonic frequencies at the zone centre of the primitive cell are calculated in the ground state's own method and magnetic order, for a metal or an insulator. They leave out the longitudinal shift, anharmonicity and the rest of the zone, so they can't show that a crystal is stable. Against 15 or more crystals' measurements, r²SCAN's and HSE06's highest frequency was typically 2 or 3% off, more if soft. Our DFT code gives the force constants, or VASP the forces on displaced atoms, from which our own scripts take them. The scripts impose the crystal's symmetry and the acoustic sum rule, and find the modes."}, "notes": ["VASP calculated the vibrations at Γ from displacements in vdW-DF2, for the relaxed crystal."], "structure": {"cell": {"a": 11.566, "b": 6.642, "c": 7.308, "beta": 121.12}, "sites": [["Ga", "4a", 0, 0.0666, 0], ["Ga", "4a", 0.1588, 0.4016, 0.4912], ["S", "4a", 0.0276, 0.4144, 0.108], ["S", "4a", 0.203, 0.0885, 0.6353], ["S", "4a", 0.3627, 0.4093, 0.1169]], "relaxed_in": "vdW-DF2", "starting_structure": "a measured one from the Crystallography Open Database"}, "values": {"lowest_optical_vibration_at_Γ_in_cm⁻¹": 69, "highest_vibration_at_Γ_without_the_longitudinal_shift_in_cm⁻¹": 350}, "notes_on_the_results": {"notes": ["Optical vibrations at Γ in cm⁻¹, each with the element that has the largest share of its kinetic energy: 69 (61% Ga), 77 (65% Ga), 84 (74% S), 93 (78% Ga), 104 (83% Ga), 106 (70% S), 132 (58% Ga), 133 (56% Ga), 135 (68% Ga), 146 (66% Ga), 161 (54% S), 202 (86% S), 234 (60% Ga), 246 (58% S), 256 (57% S), 258 (69% S), 272 (82% S), 277 (89% S), 278 (80% S), 280 (81% S), 296 (96% S), 298 (88% S), 300 (97% S), 341 (70% S), 344 (67% S), 350 (77% S), 350 (78% S). In a polar crystal these are the transverse frequencies.", "Each element's frequency in cm⁻¹, if one of its atoms moved in every primitive cell, all in step, with the other atoms held, as a root mean square over sites and directions: Ga 182 and S 246. The root mean square of all the frequencies at Γ, with the three acoustic ones as zero, is 223 cm⁻¹."]}, "run_times": {"this_calculation": ["VASP, vdW-DF2 forces in one displaced cell for Γ phonons, 30 runs (10 atoms, 100 k-points): 1.9 to 3.9 min each on 16 vCPUs, summing to 83 min."]}}